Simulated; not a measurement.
{"formula": "Y4CuGa12", "space_group": "Im-3m", "property": "plasma frequency and Fermi velocity", "method": {"name": "r²SCAN", "program": "The DFT code and BoltzTraP2 26.3.1", "known_error": "In our tests on 28 metals, its plasma frequencies missed the measured ones by 13% in the median and were mostly too high, most of all in the magnets Fe and FeSn, at 1.7 and 2.6 times the measured."}, "notes": ["BoltzTraP2 interpolated the bands from 1140 irreducible k-points. The sums over the Fermi surface are at 300 K, without spin–orbit coupling. The plasma frequency is Drude's, unscreened. All electrons are taken to have one mean free path λ, which isn't calculated. Correlations that make electrons heavier are left out."], "structure": {"cell": {"a": 8.574}, "sites": [["Y", "8c", 0.25, 0.25, 0.25], ["Cu", "2a", 0, 0, 0], ["Ga", "12d", 0.25, 0, 0.5], ["Ga", "12e", 0.2965, 0, 0]], "relaxed_in": "r²SCAN", "starting_structure": "a calculated one from the Alexandria database"}, "values": {"plasma_frequency_eV": 4.28, "rms_fermi_velocity_1e5_m_per_s": 5.63, "resistivity_times_mean_free_path_1e-16_ohm_m2": 16.9}, "ground_state": {"method": "r²SCAN", "program": "dft", "energy_above_hull_meV_per_atom": 35, "magnetic_order": "none"}, "notes_on_the_results": {"notes": ["On their own k-mesh, these sums have 0.41 states per eV and atom at the Fermi level."]}, "run_times": {"this_property": ["r²SCAN single point with band energies (17 atoms, 6×6×6 k-mesh, bands at 20 k-points): 21 s on 4 vCPUs (AMD EPYC).", "r²SCAN single point with band energies, 10 runs (17 atoms, 6×6×6 k-mesh): from 9 s (bands at 35 k-points) to 80 s (bands at 1,140 k-points) on 16 vCPUs (AMD EPYC), summing to 5.4 min.", "BoltzTraP2, band interpolation and Boltzmann transport, 6 runs (17 atoms, 7 bands): from 5 s (20 irreducible k-points) to 23 s (1,140 irreducible k-points) on 4 vCPUs (Intel Xeon), summing to 62 s.", "Together these used 91 vCPU-minutes."]}}